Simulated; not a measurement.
{"formula": "CaB4S7", "space_group": "Pmn2_1", "property": "effective masses", "method": {"name": "r²SCAN without spin–orbit coupling or phonons, as the bare bands' conductivity masses, averaged over each edge's carriers at 300 K", "program": "The DFT code and BoltzTraP2 26.3.1", "known_error": "In our tests against HSE06 with spin–orbit coupling, r²SCAN's mean masses were 8% off for the electrons of 12 semiconductors and 13% off for the holes of nine, which were mostly too light."}, "notes": ["A carrier's mass is the harmonic mean over directions.", "The distance to the next band is the least at one k-point, among the states within 0.1 eV of the edge.", "Coordinates of k are in the reciprocal axes of the conventional cell.", "The remaining notes are on the crystal's structure and ground state.", "The gap in r²SCAN is typically 20 to 30% too narrow, by our tests."], "values": {"electron_mass_mₑ": 0.68, "electron_masses_by_direction_mₑ": {"along a": 0.32, "along c": 0.96, "along b": 6.0}, "electron_density_of_states_mass_mₑ": 1.2, "effective_density_of_conduction_states_at_300_K_per_cm3": 3.4e+19, "conduction_bottom_at": "Γ", "distance_to_the_next_conduction_band_eV": 0.25, "hole_mass_mₑ": 1.9, "hole_masses_by_direction_mₑ": {"along c": 1.4, "along b": 2.2, "along a": 2.8}, "hole_density_of_states_mass_mₑ": 4.0, "effective_density_of_valence_states_at_300_K_per_cm3": 2e+20, "valence_top_at": "zone-boundary point k = (0.5, 0, 0.5)", "distance_to_the_next_valence_band_eV": 0.0}, "structure": {"cell": {"a": 13.165, "b": 5.469, "c": 5.27}, "sites": [["Ca", "2a", 0, 0.1569, 0], ["B", "4b", 0.1228, 0.6694, 0.3721], ["B", "4b", 0.2475, 0.1744, 0.389], ["S", "2a", 0, 0.8238, 0.4878], ["S", "4b", 0.1232, 0.3328, 0.4668], ["S", "4b", 0.1255, 0.7124, 1.0106], ["S", "4b", 0.2402, 0.8385, 0.5111]], "relaxed_in": "r²SCAN", "starting_structure": "a calculated one from the Alexandria database"}, "ground_state": {"method": "r²SCAN", "program": "dft", "energy_above_hull_meV_per_atom": 43, "magnetic_order": "none"}, "notes_on_the_results": {"notes": ["Two bands meet at the valence top."]}, "run_times": {"this_property": ["r²SCAN single point with band energies, 6 runs (24 atoms, 36 k-points): from 21 s (bands at 38 k-points) to 57 s (bands at 320 k-points) on 16 vCPUs (AMD EPYC), summing to 3.6 min.", "r²SCAN single point with band energies (24 atoms, 36 k-points, bands at 2 k-points): 17 s on 4 vCPUs (AMD EPYC).", "BoltzTraP2, band interpolation and Boltzmann transport (24 atoms, 8 bands, 707 irreducible k-points): 19 s on 4 vCPUs (AMD EPYC).", "Together these used 61 vCPU-minutes."]}}